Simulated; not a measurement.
{"formula": "MgZnSe2", "space_group": "Pmn2_1", "property": "band gap", "method": {"name": "HSE06, without phonons or spin–orbit coupling, but for the values that name the coupling", "program": "dft", "known_error": "In our tests on 150 semiconductors to which it gave 1 to 4 eV, HSE06 missed the measured gap by 0.3 eV on average, and was up to about 1 eV too narrow in ionic ones."}, "notes": ["The change that spin–orbit coupling makes to the gap is from HSE06 made self-consistent with it.", "In our tests on 16 gaps under 4 eV, HSE06 with the coupling was 0.2 eV narrower than measured on average, and it can be 1 eV narrower in an ionic crystal."], "structure": {"cell": {"a": 4.079, "b": 7.131, "c": 6.657}, "sites": [["Mg", "2a", 0, 0.0864, 0], ["Zn", "2a", 0, 0.4209, 0.499], ["Se", "2a", 0, 0.0958, 0.6168], ["Se", "2a", 0, 0.4262, 0.129]], "relaxed_in": "r²SCAN+rVV10", "starting_structure": "a calculated one from the Alexandria database"}, "values": {"band_gap_eV": 3.01, "gap_type": "direct", "valence_top_at": "Γ", "conduction_bottom_at": "Γ", "least_direct_gap_eV": 3.01, "band_gap_with_spin_orbit_eV": 2.88, "least_direct_gap_with_spin_orbit_eV": 2.88}, "ground_state": {"method": "r²SCAN+rVV10", "program": "dft", "energy_above_hull_meV_per_atom": 27, "band_gap_eV": 2.5, "magnetic_order": "none"}, "run_times": {"this_property": ["HSE06 single point with band energies (8 atoms, 54 k-points, bands at 2 k-points): 17 s on 16 vCPUs (AMD EPYC).", "r²SCAN+SOC single point with band energies (8 atoms, 45 k-points, with a search for the band edges over many further k-points): 8 s on 16 vCPUs (AMD EPYC).", "HSE06+SOC single point (8 atoms, 54 k-points): 90 s on 16 vCPUs (AMD EPYC).", "r²SCAN single point, 2 runs (8 atoms): 9 s (54 k-points) and 15 s (192 k-points) on 4 vCPUs (AMD EPYC).", "r²SCAN single point with band energies, 2 runs (8 atoms, 54 k-points): 8 s (bands at 4 k-points) and 14 s (bands at 87 k-points) on 4 vCPUs (AMD EPYC).", "Together these used 34 vCPU-minutes."]}}